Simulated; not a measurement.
{"formula": "Ba5As2OS", "space_group": "Cmc2_1", "property": "spin–orbit splittings at the band edges", "method": {"name": "r²SCAN with spin–orbit coupling", "program": "dft", "known_error": "In our tests on 11 semiconductors with no atom heavier than tellurium, r²SCAN's split-off energies were typically 5% under the measured ones (in Carrier and Wei, arXiv:cond-mat/0403409), while its gaps are usually too narrow, and its spin splittings have had only one test against measurement (Sakano et al., arXiv:1205.3005)."}, "notes": ["The bands, and so the gap, were made self-consistent with spin–orbit coupling, with no atom moved.", "Coordinates of k are in the reciprocal axes of the conventional cell."], "caution": "The crystal's structure or ground state is in some doubt; see the notes after the results.", "values": {"r²SCAN_gap_without_the_coupling_eV": 0.83, "r²SCAN_gap_with_the_coupling_eV": 0.81, "valence_top_at": "zone-boundary point k = (0, 1, 0)", "conduction_bottom_at": "zone-boundary point k = (0, 1, 0)", "valence_spin_splitting_meV": 0, "valence_spin_splitting_coefficient_α_eV_Å": 0.24, "conduction_spin_splitting_meV": 0, "conduction_spin_splitting_coefficient_α_eV_Å": "under 0.05"}, "structure": {"cell": {"a": 4.682, "b": 18.909, "c": 13.19}, "sites": [["Ba", "4a", 0, 0.0054, 0], ["Ba", "4a", 0, 0.137, 0.2252], ["Ba", "4a", 0, 0.1733, 0.5848], ["Ba", "4a", 0, 0.2099, 0.8987], ["Ba", "4a", 0, 0.4635, 0.2482], ["As", "4a", 0, 0.3705, 0.5385], ["As", "4a", 0, 0.3875, 0.9123], ["O", "4a", 0, 0.0427, 0.6739], ["S", "4a", 0, 0.2978, 0.2365]], "relaxed_in": "r²SCAN+rVV10", "starting_structure": "a calculated one from the Alexandria database"}, "ground_state": {"method": "r²SCAN+rVV10", "program": "dft", "energy_above_hull_meV_per_atom": 36, "magnetic_order": "none"}, "notes_on_the_results": {"notes": ["Without the coupling, neither edge is a threefold level that lies clear of the other bands, so no split-off energy is given.", "Spins at the valence edge: the band's two branches lie within 1 meV of each other. Near the zone-boundary point k = (0, 1, 0) they part by 2αk, with a linear coefficient α of 0.24 eV Å along [1 0 0] and next to nothing across it. The spins keep mostly to one axis, along [0 1 0]. Their component along it makes up 99% of their squared length, with each direction of k weighted by its splitting squared. Rashba's pattern makes up 62% of the spins' squared length, with the same weights.", "Spins at the conduction edge: the band's two branches lie within 1 meV of each other. Near the zone-boundary point k = (0, 1, 0) they have no splitting that is linear in k, or one with a coefficient under 0.05 eV Å. The fit gives about 0.005, which is too small to be resolved here.", "The remaining notes are on the crystal's structure and ground state.", "At its size, the gap in r²SCAN+rVV10 is typically 20 to 40% too narrow, by our tests, and can be under half the real one."]}, "run_times": {"this_property": ["r²SCAN single point, 2 runs (18 atoms): 26 s (20 k-points) and 51 s (80 k-points) on 4 vCPUs (AMD EPYC).", "r²SCAN single point with band energies, 2 runs (18 atoms, 40 k-points): 23 s (bands at 18 k-points) and 44 s (bands at 66 k-points) on 16 vCPUs (AMD EPYC).", "r²SCAN+SOC single point with band energies (18 atoms, 24 k-points, with a search for the band edges over many further k-points): 2.5 min on 16 vCPUs (AMD EPYC).", "Together these used 63 vCPU-minutes."]}}